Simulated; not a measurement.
{"material": "amorphous Al₇₅Si₂₅ oxynitride with 11% N", "family": "silicate glasses and oxynitrides", "design": {"base": "Al", "second": "Si", "second_percent": 25, "third": null, "third_percent": 0, "fourth": null, "fourth_percent": 0, "nitrogen": 11}, "nominal_atomic_percent": {"Al": 29.52, "N": 6.67, "O": 53.96, "Si": 9.84}, "method": "One cell of this glass, which learned potentials quenched from the melt and DFT then relaxed. One cell's values scatter about the glass's. Springs kept the hot anions from pairing. So fast a quench leaves more disorder than a real glass has, and the composition may really crystallise or unmix. VASP then calculated the cells in r²SCAN+rVV10 at one k-point, without spin. A cell counts as relaxed if no force is over 0.15 eV/Å. A learned potential proposes how the ions follow a strain or a field, and directions in which it slides are pinned. That can leave one cell's modulus a fifth too high. The moduli are Voigt's averages, an upper bound. Neighbours are counted within 1.32 times the cation's usual distance to its three nearest anions, and their means are over the cations. The mean bond length averages each kind of bond's median. The formation energy is from the elements' crystals and molecules, whose runs had their own cutoff and k-meshes, with no correction. The electrons' responses are plain r²SCAN's. The spectrum is of independent electrons on a finer mesh, with the empty bands raised by HSE06's shift. Tauc's line is fitted where α is 30,000 to 200,000 per cm, and no gap is given where it ends well below the cells' lowest transitions. The index is at 633 nm, from ε∞ in a finite field, with that spectrum's dispersion.", "check_against_measurements": {"summary": "Against measurements on dense films and bulk glasses of oxides and oxynitrides, this method's mean error, and its root-mean-square error in a change, were: density 1% low and 5% (45 cases); Young's modulus 18% low and 21% (29 cases); index 1% high and 3% (34 cases); dielectric constant κ 3% low and 37% (76 cases); Tauc gap 13% low and 23% (31 cases, and 1 with no value). Over amorphous materials of all sorts, they were 1% high and 2% for 50 bond lengths, and 1% high and 13% for 53 coordination numbers. No formation energy or thermal conductivity was compared.", "properties": {"density": {"bar": "met", "least_change_taken_as_resolved": "12%"}, "Young's modulus": {"bar": "missed, with an error in a change of 21% (23% among films), against a bar of 11% and 64% for predicting no change", "least_change_taken_as_resolved": "26%"}, "refractive index": {"bar": "missed, with an error in a change of 4.1% among films, against a bar of 3.5% and 19% for predicting no change", "least_change_taken_as_resolved": "7%"}, "dielectric constant κ": {"bar": "missed, with an error in a change of 37% (45% among films), against a bar of 15% and 90% for predicting no change", "least_change_taken_as_resolved": "57%"}, "Tauc gap": {"bar": "missed, with an error in a change of 23%, against a bar of 9% and 39% for predicting no change", "least_change_taken_as_resolved": "26%"}, "mean bond length": {"bar": "missed, with an error in a change of 2.7% among films, against a bar of 2% and 22% for predicting no change", "least_change_taken_as_resolved": "4%"}, "mean coordination number": {"bar": "missed, with an error in a change of 13% (15% among films), against a bar of 10% and 69% for predicting no change", "least_change_taken_as_resolved": "17%"}}}, "atoms_in_the_cell": {"Al": 29, "N": 7, "O": 53, "Si": 10}, "density_g_per_cm3": 3.07, "youngs_modulus_gpa": 157.656, "mean_coordination": 4.436, "mean_bond_length_angstrom": 1.786, "formation_energy_ev_per_atom": -2.9, "static_dielectric_constant": 7.703, "refractive_index": 1.699, "tauc_gap_ev": 5.462, "bulk_modulus_gpa": 116.17, "shear_modulus_gpa": 61.883, "electronic_dielectric_constant": 2.841, "hse06_gap_between_levels_at_gamma_ev": 4.844, "failures": [], "structure_from_the_learned_potential": {"cubic_cell_side_angstrom": 10.305, "positions_angstrom": {"Al": [[5.589, 5.113, 6.746], [6.284, 3.378, 9.973], [7.643, 3.583, 4.536], [6.734, 8.432, 8.325], [3.691, 4.185, 8.51], [1.028, 3.418, 8.265], [3.971, 1.958, 7.134], [9.163, 6.229, 3.788], [3.168, 8.26, 0.97], [3.651, 0.792, 1.858], [9.009, 1.013, 3.546], [3.755, 7.367, 8.292], [4.539, 3.321, 4.216], [5.228, 10.223, 9.659], [1.133, 9.582, 2.928], [6.222, 1.909, 2.24], [8.973, 1.711, 9.026], [4.655, 6.354, 3.846], [0.933, 8.666, 8.103], [2.675, 0.593, 9.56], [0.413, 2.865, 5.349], [10.276, 7.748, 0.83], [7.652, 0.057, 0.757], [6.736, 2.747, 7.236], [2.336, 8.145, 5.478], [3.883, 4.048, 1.546], [0.313, 1.802, 0.919], [6.97, 7.723, 5.622], [1.593, 6.112, 9.837]], "N": [[7.496, 4.102, 6.275], [0.85, 8.575, 4.426], [5.053, 3.372, 7.392], [6.713, 6.69, 7.123], [6.894, 3.441, 1.369], [3.741, 9.872, 0.445], [5.788, 7.768, 4.254]], "O": [[4.994, 8.554, 8.578], [5.124, 5.147, 2.475], [6.983, 6.218, 1.225], [6.004, 1.11, 0.589], [2.872, 6.566, 4.6], [6.643, 8.71, 1.676], [1.907, 4.864, 8.708], [0.232, 3.311, 1.868], [6.97, 9.844, 9.375], [2.098, 1.502, 0.712], [6.646, 4.888, 9.099], [4.16, 7.769, 2.373], [3.092, 7.084, 9.951], [8.929, 10.214, 5.069], [7.765, 5.044, 3.439], [5.038, 0.004, 2.91], [2.357, 4.877, 1.096], [3.089, 4.212, 3.418], [2.531, 0.378, 3.231], [3.792, 1.918, 5.261], [4.438, 3.774, 10.136], [1.591, 4.17, 5.397], [3.163, 9.697, 5.546], [4.326, 2.433, 2.326], [0.767, 5.511, 3.221], [8.587, 7.678, 4.797], [2.549, 2.675, 7.884], [9.173, 2.589, 4.403], [6.875, 1.338, 6.21], [4.987, 4.971, 5.036], [1.247, 1.353, 5.263], [8.847, 8.827, 0.668], [4.193, 5.765, 7.75], [1.416, 10.188, 8.677], [0.211, 5.843, 0.688], [4.198, 0.854, 8.5], [9.052, 5.529, 8.052], [7.273, 9.151, 6.719], [1.447, 8.437, 1.6], [10.085, 3.435, 6.954], [2.34, 7.821, 7.247], [9.061, 7.151, 2.228], [9.065, 1.049, 0.316], [9.077, 0.781, 7.561], [7.649, 7.326, 9.498], [0.111, 2.651, 9.485], [9.587, 5.4, 5.314], [0.042, 0.578, 2.521], [0.592, 7.582, 9.444], [10.001, 8.55, 6.879], [6.222, 2.76, 3.932], [7.386, 2.461, 8.839], [7.639, 0.806, 2.535]], "Si": [[2.058, 5.15, 4.258], [5.446, 8.749, 2.888], [8.026, 0.286, 6.491], [9.021, 4.717, 6.647], [0.85, 4.745, 1.715], [7.544, 6.027, 8.491], [7.773, 7.61, 1.123], [6.752, 4.898, 2.08], [2.68, 0.741, 4.841], [9.772, 8.716, 5.32]]}}, "structure_relaxed_by_dft": {"cubic_cell_side_angstrom": 10.281, "positions_angstrom": {"Al": [[5.597, 5.1, 6.728], [6.272, 3.349, 9.959], [7.625, 3.57, 4.525], [6.719, 8.412, 8.298], [3.689, 4.174, 8.476], [1.031, 3.417, 8.241], [3.966, 1.95, 7.113], [9.144, 6.221, 3.776], [3.159, 8.235, 0.967], [3.639, 0.803, 1.841], [8.995, 1.01, 3.531], [3.747, 7.344, 8.278], [4.524, 3.326, 4.2], [5.217, 10.193, 9.633], [1.135, 9.554, 2.913], [6.201, 1.896, 2.242], [8.966, 1.713, 9.001], [4.633, 6.346, 3.833], [0.919, 8.638, 8.091], [2.669, 0.584, 9.537], [0.412, 2.834, 5.349], [10.239, 7.725, 0.827], [7.633, 0.06, 0.754], [6.73, 2.743, 7.216], [2.332, 8.125, 5.471], [3.868, 4.04, 1.534], [0.318, 1.789, 0.919], [6.953, 7.718, 5.61], [1.587, 6.084, 9.826]], "N": [[7.48, 4.115, 6.264], [0.854, 8.558, 4.415], [5.047, 3.363, 7.367], [6.713, 6.69, 7.122], [6.888, 3.431, 1.373], [3.737, 9.845, 0.443], [5.763, 7.763, 4.252]], "O": [[4.982, 8.532, 8.555], [5.099, 5.128, 2.477], [6.936, 6.215, 1.234], [5.986, 1.123, 0.575], [2.856, 6.549, 4.6], [6.611, 8.703, 1.66], [1.909, 4.864, 8.668], [0.218, 3.284, 1.887], [6.961, 9.826, 9.344], [2.104, 1.502, 0.712], [6.64, 4.864, 9.084], [4.143, 7.749, 2.374], [3.088, 7.056, 9.933], [8.911, 10.194, 5.046], [7.744, 5.038, 3.443], [5.036, 0.029, 2.904], [2.335, 4.857, 1.081], [3.069, 4.205, 3.404], [2.535, 0.363, 3.217], [3.788, 1.917, 5.242], [4.428, 3.762, 10.108], [1.585, 4.144, 5.394], [3.185, 9.663, 5.535], [4.311, 2.435, 2.317], [0.755, 5.503, 3.213], [8.559, 7.669, 4.773], [2.545, 2.671, 7.856], [9.152, 2.578, 4.4], [6.871, 1.351, 6.176], [4.975, 4.968, 5.025], [1.249, 1.328, 5.252], [8.827, 8.824, 0.678], [4.203, 5.753, 7.729], [1.389, 10.163, 8.674], [0.19, 5.811, 0.681], [4.181, 0.838, 8.469], [9.045, 5.524, 8.051], [7.255, 9.143, 6.701], [1.443, 8.408, 1.59], [10.057, 3.425, 6.941], [2.33, 7.801, 7.238], [9.035, 7.124, 2.21], [9.051, 1.045, 0.309], [9.074, 0.785, 7.537], [7.628, 7.315, 9.499], [0.119, 2.659, 9.472], [9.585, 5.423, 5.314], [0.05, 0.576, 2.506], [0.585, 7.552, 9.424], [9.967, 8.521, 6.867], [6.201, 2.756, 3.926], [7.377, 2.451, 8.816], [7.622, 0.796, 2.526]], "Si": [[2.041, 5.134, 4.257], [5.427, 8.74, 2.889], [8.017, 0.292, 6.467], [9.013, 4.724, 6.636], [0.83, 4.722, 1.713], [7.532, 6.012, 8.488], [7.742, 7.597, 1.107], [6.731, 4.887, 2.08], [2.689, 0.727, 4.824], [9.753, 8.695, 5.304]]}}, "run_times": ["melt and quench on the learned potential PET-MAD-S 1.6 (with VASP's single points, to correct its pressure), 6 runs (99 to 104 atoms): 6,031 to 8,947 s each on 4 vCPUs (AMD EPYC).", "r²SCAN+rVV10 relaxation in VASP, 6 runs (99 to 104 atoms): 223 to 362 s each on 16 vCPUs (AMD EPYC, Intel Xeon).", "r²SCAN response to a field in VASP, 4 runs (99 to 104 atoms): 355 to 1,108 s each on 16 vCPUs (AMD EPYC, Intel Xeon).", "r²SCAN+rVV10 force constants in VASP, 4 runs (99 to 104 atoms): 479 to 690 s each on 16 vCPUs (AMD EPYC).", "r²SCAN+rVV10 elastic constants in VASP, 6 runs (99 to 104 atoms): 486 to 830 s each on 16 vCPUs (AMD EPYC, Intel Xeon).", "HSE06 levels in VASP, 4 runs (99 to 104 atoms): 98 to 134 s each on 16 vCPUs (AMD EPYC).", "r²SCAN optical spectrum in VASP, 4 runs (99 to 104 atoms): 293 to 528 s each on 16 vCPUs (AMD EPYC, Intel Xeon)."]}